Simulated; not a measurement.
{"formula": "Zr4Bi2AsP", "space_group": "P-3m1", "property": "plasma frequency and Fermi velocity", "method": {"name": "r²SCAN", "program": "The DFT code and BoltzTraP2 26.3.1", "known_error": "In our tests on 28 metals, its plasma frequencies missed the measured ones by 13% in the median and were mostly too high, most of all in the magnets Fe and FeSn, at 1.7 and 2.6 times the measured."}, "notes": ["BoltzTraP2 interpolated the bands from 2459 irreducible k-points. The sums over the Fermi surface are at 300 K, without spin–orbit coupling. The plasma frequency is Drude's, unscreened. All electrons are taken to have one mean free path λ, which isn't calculated. Correlations that make electrons heavier are left out."], "structure": {"cell": {"a": 3.914, "c": 13.606}, "sites": [["Zr", "2d", "1/3", "2/3", 0.1055], ["Zr", "2d", "1/3", "2/3", 0.4032], ["Bi", "2d", "1/3", "2/3", 0.7468], ["As", "1a", 0, 0, 0], ["P", "1b", 0, 0, 0.5]], "relaxed_in": "r²SCAN", "starting_structure": "a calculated one from the Open Quantum Materials Database"}, "values": {"plasma_frequency_eV": 2.19, "rms_fermi_velocity_1e5_m_per_s": 3.73, "resistivity_times_mean_free_path_1e-16_ohm_m2": 43.4, "lowest_plasma_frequency_eV": 1.86, "highest_plasma_frequency_eV": 2.34, "resistivity_times_mean_free_path_along_best_axis_1e-16_ohm_m2": 37.6, "resistivity_times_mean_free_path_along_worst_axis_1e-16_ohm_m2": 63.1}, "ground_state": {"method": "r²SCAN", "program": "dft", "energy_above_hull_meV_per_atom": 2, "magnetic_order": "none"}, "notes_on_the_results": {"notes": ["The plasma frequency is 2.34 eV in the ab plane and 1.86 along c, with a root mean square of 2.19. On their own k-mesh, these sums have 0.30 states per eV and atom at the Fermi level.", "The resistivity times λ is 37.6 × 10⁻¹⁶ Ω m² in the ab plane and 63.1 along c, with a harmonic mean of 43.4."]}, "run_times": {"this_property": ["r²SCAN single point with band energies (8 atoms, 300 k-points, bands at 69 k-points): 14 s on 4 vCPUs (AMD EPYC).", "r²SCAN single point with band energies, 9 runs (8 atoms, 300 k-points): from 9 s (bands at 356 k-points) to 22 s (bands at 1,229 k-points) on 16 vCPUs (AMD EPYC), summing to 2.2 min.", "BoltzTraP2, band interpolation and Boltzmann transport, 5 runs (8 atoms): from 4 s (9 bands, 69 irreducible k-points) to 57 s (8 bands, 2,459 irreducible k-points) on 4 vCPUs (AMD EPYC), summing to 81 s.", "Together these used 42 vCPU-minutes."]}}